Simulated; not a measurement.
{"formula": "AlTaO4", "space_group": "C2/m", "property": "point defect", "of": {"defect": "Ti on Ta's site"}, "method": {"name": "HSE06 supercell at one k-point, with the atoms held where r²SCAN left them after a search in PBEsol, and corrected for its size", "program": "VASP 6.6.1, with our DFT code for the band gap and the permittivities, and pydefect 0.10.1 for the correction", "known_error": "Only two deep acceptors' levels were checked, which were 0.06 and 0.13 eV deeper than measured."}, "notes": ["Charges from +3 to −1 were calculated, in a supercell of 96 atoms whose images lie 9.9 Å apart. There, at one mean-value k-point, away from Γ, VASP relaxed 13 defect structures with PBEsol, and then, with r²SCAN, the best at each charge that the defect held. A relaxation stops, often at its first step in the second functional, once it is predicted to gain under 4 meV more in the first or 8 meV in the second, and that gain is counted. One that runs out of steps may have up to 50 meV left. The size correction (after Kumagai and Oba) uses a static permittivity of 9.0 to 13.3 by axis.", "The remaining notes are on the crystal's structure and ground state.", "A real form can lie above another if it is made at high pressure or temperature. DFT can also misrank two forms, as r²SCAN puts rutile above anatase, and hcp Co above bcc.", "In a wide-gap oxide of Ti, V, Nb, Ta, Mo or W, the gap in r²SCAN is typically 0 to 15% below the measured edge of absorption, by our tests."], "caution": "Some of these results are doubtful; see the notes after them.", "values": {"stable_charges": null, "transition_levels": null}, "structure": {"cell": {"a": 12.131, "b": 3.779, "c": 6.457, "beta": 107.69}, "sites": [["Al", "4i", 0.2009, 0, 0.3208], ["Ta", "4i", 0.1057, 0, 0.7334], ["O", "4i", 0.0576, 0, 0.3646], ["O", "4i", 0.1413, 0, 0.026], ["O", "4i", 0.2623, 0, 0.642], ["O", "4i", 0.3585, 0, 0.2974]], "relaxed_in": "r²SCAN", "starting_structure": "a measured one from the Crystallography Open Database"}, "ground_state": {"method": "r²SCAN", "program": "our DFT code", "energy_above_hull_meV_per_atom": 7, "magnetic_order": "none"}, "notes_on_the_results": {"notes": ["VASP then ran HSE06 on five of the defect's structures and on the perfect cell, with the atoms held. Those are the states that were stable in r²SCAN or might become so, and the hybrid hasn't tested any other charge. The valence-band top is the perfect cell's highest level, moved by r²SCAN's step from its k-point to the true top, and the gap of 5.7 eV is HSE06's by our DFT code. These values leave out spin–orbit coupling, which hardly changes the ground state's gap.", "Its levels in HSE06 aren't settled, since not every run finished soundly.", "Counting from the valence-band top, the study from r²SCAN's energies, in the same gap, has (+2/0) at 0.79 eV; (0/−1) at 1.31 eV. Not all of that study's levels are settled.", "These further numbers aren't settled. By HSE06's own states, at +2, +1, 0 and −1, (+2/0) lies 0.94 eV above the valence-band top, and (0/−1) lies 1.26 eV above the valence-band top.", "The remaining notes are on the crystal's structure and ground state.", "The crystal lies 7 meV per atom above another structure of this formula, a measured one (COD 9004254) in space group Pbcn."]}, "run_times": {"this_property": ["Our DFT code, r²SCAN single point (12 atoms, 72 k-points): 5 s on 4 vCPUs (Intel Xeon Platinum 8375C).", "Our DFT code, HSE06 single point with band energies (12 atoms, 36 k-points, bands at 7 k-points): 35 s on 16 vCPUs (AMD EPYC).", "Our DFT code, r²SCAN single point with band energies (12 atoms, 128 k-points, bands at 4 k-points): 8 s on 4 vCPUs (AMD EPYC).", "Our DFT code, r²SCAN DFPT Γ-point phonons, permittivity and Born charges with their ground state (12 atoms, 72 k-points, further k-points of its own for the field's response): 15 s on 16 vCPUs (AMD EPYC).", "pydefect, finite-size charge corrections, 17 runs: 2 to 3 s each on 4 vCPUs (AMD EPYC), summing to 46 s.", "Its runs, timed or not, include those on the perfect crystal, and the semilocal search for the defect's structures."]}}